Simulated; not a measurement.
{"series": "Ions by the loss of X from SiFClX, in the gas", "what_changes": "the ligand X", "about": "These values are gathered from the members' own records, and the series may have further members that aren't given here. A pair of members is compared in the methods that have both. The methods disagree on it if two put it in opposite orders, each by more than any stated margin, and it's otherwise too close to tell if one is within that margin. Signs are counted likewise. A percentage is null where the mean size is within the margin. Agreement between methods doesn't show that they're right.", "quantities": [{"quantity": "the threshold at 0 K of dissociative attachment, with the electron on what is lost, in eV", "methods_and_checks": ["A threshold is the least energy that an electron has to bring for the parts at rest, with no barrier or resonance calculated, and a negative one means that the step gives out energy. Single points in PySCF, in a triple-zeta basis with diffuse functions (quadruple zeta for CCSD(T)), on ωB97X-D3(BJ) structures, with a shared spin–orbit shift and, unless the value is vertical, zero-point energy. A member may never have been made. Each ion has the lowest form that any start reached. Other isomers weren't searched for, and may lie lower. Thresholds of attachment aren't checked against measurements."], "members": [{"member": "e⁻ + SiHFCl → SiFCl + H⁻ (X = H)", "ωB97M-V": 0.94, "PBE0-D3(BJ)": 1.37, "r²SCAN-D4": 1.43, "B2GP-PLYP-D3(BJ)": 1.37, "CCSD(T)": 1.14}, {"member": "e⁻ + SiFClBr → SiFCl + Br⁻ (X = Br)", "ωB97M-V": -1.4, "PBE0-D3(BJ)": -1.02, "r²SCAN-D4": -0.92, "B2GP-PLYP-D3(BJ)": -1.17, "CCSD(T)": -1.29}, {"member": "e⁻ + SiFClI → SiFCl + I⁻ (X = I)", "ωB97M-V": -1.86, "PBE0-D3(BJ)": -1.45, "r²SCAN-D4": -1.38, "B2GP-PLYP-D3(BJ)": -1.58, "CCSD(T)": -1.74}], "agreement": {"margin": 0.05, "all methods": {"on_each_member's_sign": {"agree": 3, "disagree": 0}, "on_each_pair's_order": {"agree": 3, "disagree": 0}}, "PBE0-D3(BJ) against ωB97M-V": {"on_each_member's_sign": {"agree": 3, "disagree": 0}, "on_each_pair's_order": {"agree": 3, "disagree": 0}, "mean_difference": 0.407, "mean_absolute_difference_as_percent_of_the_mean_size": 29.0, "mean_absolute_difference_in_changes_between_members_as_percent_of_their_mean_size": 1.8}, "r²SCAN-D4 against ωB97M-V": {"on_each_member's_sign": {"agree": 3, "disagree": 0}, "on_each_pair's_order": {"agree": 3, "disagree": 0}, "mean_difference": 0.483, "mean_absolute_difference_as_percent_of_the_mean_size": 34.5, "mean_absolute_difference_in_changes_between_members_as_percent_of_their_mean_size": 0.4}, "B2GP-PLYP-D3(BJ) against ωB97M-V": {"on_each_member's_sign": {"agree": 3, "disagree": 0}, "on_each_pair's_order": {"agree": 3, "disagree": 0}, "mean_difference": 0.313, "mean_absolute_difference_as_percent_of_the_mean_size": 22.4, "mean_absolute_difference_in_changes_between_members_as_percent_of_their_mean_size": 7.1}, "CCSD(T) against ωB97M-V": {"on_each_member's_sign": {"agree": 3, "disagree": 0}, "on_each_pair's_order": {"agree": 3, "disagree": 0}, "mean_difference": 0.143, "mean_absolute_difference_as_percent_of_the_mean_size": 10.2, "mean_absolute_difference_in_changes_between_members_as_percent_of_their_mean_size": 3.2}}}, {"quantity": "the threshold at 0 K of dissociative ionisation, in eV", "methods_and_checks": ["A threshold is the least energy that an electron has to bring for the parts at rest, with no barrier or resonance calculated, and a negative one means that the step gives out energy. Single points in PySCF, in a triple-zeta basis with diffuse functions (quadruple zeta for CCSD(T)), on ωB97X-D3(BJ) structures, with a shared spin–orbit shift and, unless the value is vertical, zero-point energy. A member may never have been made. Each ion has the lowest form that any start reached. Other isomers weren't searched for, and may lie lower. The check that follows covers only the members that are marked as within it. On 16 measured thresholds of dissociative ionisation (of halomethanes, three hydrides and three carbonyls), ωB97M-V is off by a mean of 0.25 eV (2.1%), which passes the limit of 3% that was set beforehand, as do its trends."], "members": [{"member": "e⁻ + SiHFCl → SiFCl⁺ + H + 2 e⁻ (X = H)", "ωB97M-V": 11.83, "PBE0-D3(BJ)": 11.91, "r²SCAN-D4": 11.92, "B2GP-PLYP-D3(BJ)": 11.87, "CCSD(T)": 11.98}, {"member": "e⁻ + SiFClBr → SiFCl⁺ + Br + 2 e⁻ (X = Br)", "ωB97M-V": 11.95, "PBE0-D3(BJ)": 12.2, "r²SCAN-D4": 12.22, "B2GP-PLYP-D3(BJ)": 12.06, "CCSD(T)": 12.09}, {"member": "e⁻ + SiFClI → SiFCl⁺ + I + 2 e⁻ (X = I)", "ωB97M-V": 11.18, "PBE0-D3(BJ)": 11.48, "r²SCAN-D4": 11.44, "B2GP-PLYP-D3(BJ)": 11.33, "CCSD(T)": 11.31}], "agreement": {"margin": 0.05, "all methods": {"on_each_member's_sign": {"agree": 3, "disagree": 0}, "on_each_pair's_order": {"agree": 3, "disagree": 0}}, "PBE0-D3(BJ) against ωB97M-V": {"on_each_member's_sign": {"agree": 3, "disagree": 0}, "on_each_pair's_order": {"agree": 3, "disagree": 0}, "mean_difference": 0.21, "mean_absolute_difference_as_percent_of_the_mean_size": 1.8, "mean_absolute_difference_in_changes_between_members_as_percent_of_their_mean_size": 28.6}, "r²SCAN-D4 against ωB97M-V": {"on_each_member's_sign": {"agree": 3, "disagree": 0}, "on_each_pair's_order": {"agree": 3, "disagree": 0}, "mean_difference": 0.207, "mean_absolute_difference_as_percent_of_the_mean_size": 1.8, "mean_absolute_difference_in_changes_between_members_as_percent_of_their_mean_size": 23.4}, "B2GP-PLYP-D3(BJ) against ωB97M-V": {"on_each_member's_sign": {"agree": 3, "disagree": 0}, "on_each_pair's_order": {"agree": 3, "disagree": 0}, "mean_difference": 0.1, "mean_absolute_difference_as_percent_of_the_mean_size": 0.9, "mean_absolute_difference_in_changes_between_members_as_percent_of_their_mean_size": 14.3}, "CCSD(T) against ωB97M-V": {"on_each_member's_sign": {"agree": 3, "disagree": 0}, "on_each_pair's_order": {"agree": 3, "disagree": 0}, "mean_difference": 0.14, "mean_absolute_difference_as_percent_of_the_mean_size": 1.2, "mean_absolute_difference_in_changes_between_members_as_percent_of_their_mean_size": 2.6}}}, {"quantity": "the threshold at 0 K of dissociative attachment, with the electron on what remains, in eV", "methods_and_checks": ["A threshold is the least energy that an electron has to bring for the parts at rest, with no barrier or resonance calculated, and a negative one means that the step gives out energy. Single points in PySCF, in a triple-zeta basis with diffuse functions (quadruple zeta for CCSD(T)), on ωB97X-D3(BJ) structures, with a shared spin–orbit shift and, unless the value is vertical, zero-point energy. A member may never have been made. Each ion has the lowest form that any start reached. Other isomers weren't searched for, and may lie lower. Thresholds of attachment aren't checked against measurements."], "members": [{"member": "e⁻ + SiHFCl → SiFCl⁻ + H (X = H)", "ωB97M-V": 1.04, "PBE0-D3(BJ)": 1.05, "r²SCAN-D4": 1.17, "B2GP-PLYP-D3(BJ)": 1.13, "CCSD(T)": 1.13}, {"member": "e⁻ + SiFClBr → SiFCl⁻ + Br (X = Br)", "ωB97M-V": 1.16, "PBE0-D3(BJ)": 1.34, "r²SCAN-D4": 1.47, "B2GP-PLYP-D3(BJ)": 1.32, "CCSD(T)": 1.24}, {"member": "e⁻ + SiFClI → SiFCl⁻ + I (X = I)", "ωB97M-V": 0.4, "PBE0-D3(BJ)": 0.62, "r²SCAN-D4": 0.68, "B2GP-PLYP-D3(BJ)": 0.59, "CCSD(T)": 0.46}], "agreement": {"margin": 0.05, "all methods": {"on_each_member's_sign": {"agree": 3, "disagree": 0}, "on_each_pair's_order": {"agree": 3, "disagree": 0}}, "PBE0-D3(BJ) against ωB97M-V": {"on_each_member's_sign": {"agree": 3, "disagree": 0}, "on_each_pair's_order": {"agree": 3, "disagree": 0}, "mean_difference": 0.137, "mean_absolute_difference_as_percent_of_the_mean_size": 15.8, "mean_absolute_difference_in_changes_between_members_as_percent_of_their_mean_size": 27.6}, "r²SCAN-D4 against ωB97M-V": {"on_each_member's_sign": {"agree": 3, "disagree": 0}, "on_each_pair's_order": {"agree": 3, "disagree": 0}, "mean_difference": 0.24, "mean_absolute_difference_as_percent_of_the_mean_size": 27.7, "mean_absolute_difference_in_changes_between_members_as_percent_of_their_mean_size": 23.7}, "B2GP-PLYP-D3(BJ) against ωB97M-V": {"on_each_member's_sign": {"agree": 3, "disagree": 0}, "on_each_pair's_order": {"agree": 3, "disagree": 0}, "mean_difference": 0.147, "mean_absolute_difference_as_percent_of_the_mean_size": 16.9, "mean_absolute_difference_in_changes_between_members_as_percent_of_their_mean_size": 13.2}, "CCSD(T) against ωB97M-V": {"on_each_member's_sign": {"agree": 3, "disagree": 0}, "on_each_pair's_order": {"agree": 3, "disagree": 0}, "mean_difference": 0.0767, "mean_absolute_difference_as_percent_of_the_mean_size": 8.8, "mean_absolute_difference_in_changes_between_members_as_percent_of_their_mean_size": 3.9}}}]}